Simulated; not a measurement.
{"formula": "Rb2LiGaF6", "space_group": "R-3m", "property": "refractive index and optical absorption", "method": {"name": "r²SCAN by independent particles, moved to HSE06's gap, without excitons, local fields, phonons or spin–orbit coupling", "program": "dft", "known_error": "In our tests on 54 crystals with direct gaps over 1.2 eV, it missed the refractive index measured below the gap by 3% on average, while Abbe numbers were about a quarter too high, and absorption near the edge was often only half the measured."}, "notes": ["The onsets rest on HSE06's gap, which is too narrow in such halides, and leave out excitons, which lower a real edge and so take back part of that error. In our tests on five, that gap lay from 1.5 eV under the measured edge of absorption to 0.3 above it.", "The remaining notes are on the crystal's structure and ground state.", "The gap of a halide in r²SCAN is typically 25 to 35% too narrow, by our tests."], "values": {"refractive_index_at_long_wavelengths": 1.46, "electronic_permittivity": 2.12, "refractive_index_at_589_nm": 1.46, "birefringence_at_long_wavelengths": 0.001, "birefringence_at_589_nm": 0.001, "abbe_number": 110, "onset_of_direct_absorption_at_1_per_μm_eV": 9.15, "onset_above_band_gap_eV": 0.26, "onset_of_direct_absorption_at_10_per_μm_eV": 9.61, "direct_absorption_at_589_nm_per_μm": 0, "efficiency_of_an_ideal_solar_cell_0.5_μm_thick_by_direct_absorption_percent": 0.0}, "structure": {"cell": {"a": 5.839, "c": 28.397}, "sites": [["Rb", "6c", 0, 0, 0.1275], ["Rb", "6c", 0, 0, 0.2833], ["Li", "6c", 0, 0, 0.4039], ["Ga", "3a", 0, 0, 0], ["Ga", "3b", 0, 0, 0.5], ["F", "18h", 0.1481, 0.8519, 0.4593], ["F", "18h", 0.1559, 0.8441, 0.0381]], "relaxed_in": "r²SCAN", "starting_structure": "a measured one from the Crystallography Open Database"}, "ground_state": {"method": "r²SCAN", "program": "dft", "energy_above_hull_meV_per_atom": 0, "magnetic_order": "none"}, "notes_on_the_results": {"notes": ["Every transition is moved up by 1.42 eV, which makes the least direct gap 8.89 eV, as in HSE06. That is also its band gap.", "The transition across r²SCAN's least direct gap, at Γ, is forbidden or nearly so: its Kane energy 2|p|²/m is under 0.01 eV. The first transition at that point whose mean Kane energy is 1 eV or more lies 0.24 eV higher.", "Some polarisation reaches 1 per μm at 9.14 eV, and at 9.24 eV all of them do, a spread of 0.10 eV. By axis, it is first reached at 9.14 eV across c and 9.24 eV along c.", "Up to 16 eV, the mean ε₂, smoothed, has peaks of 1.2 at 10.9 eV and 2.3 at 13.1 eV."]}, "run_times": {"this_property": ["HSE06 single point with band energies (20 atoms, 25 k-points, bands at 3 k-points): 18 s on 16 vCPUs (AMD EPYC).", "r²SCAN single point with independent-particle optics, 2 runs (20 atoms, 64 k-points): 13 s (1 k-point for the optics, 45 empty bands) and 6.9 min (69 empty bands) on 4 vCPUs (AMD EPYC).", "Together these used 33 vCPU-minutes."]}}